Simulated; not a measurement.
{"formula": "Fe2VS4", "space_group": "Cm", "property": "Bader charges", "method": {"name": "r²SCAN, with Bader's analysis of the density", "program": "our DFT code", "known_error": "In our tests on over 100 crystals, our DFT code's and VASP's mean charges of an element differed by 0.01 e in the median, and by about 0.3 e at most, in perchlorates, where our DFT code's match a calculation with all the electrons."}, "notes": ["Sites are numbered by element in the order of the structure's list, and are given only where an element's atoms differ by 0.05 e or more.", "A Bader charge is not an oxidation state: in a salt it's usually smaller, and in an alloy it also counts how the atoms share the space.", "Our own script averages the atoms' charges, and gives any maximum of the density on a bond between two like atoms of a non-metal or metalloid to those atoms.", "The remaining notes are on the crystal's structure and ground state.", "r²SCAN's large moments can open a gap in a chalcogenide or pnictide of Fe, Co or Ni that is really a metal, as FeSe is, though a real gap may also be over twice as wide.", "r²SCAN can choose the wrong magnetic order, or give one to a crystal that really has none."], "caution": "The crystal's structure or ground state is in some doubt; see the notes after the results.", "values": {"mean_charges_e": {"Fe": 1.2, "V": 1.48, "S": -0.97}, "charges_of_unlike_sites_e": {"S1": -0.96, "S2": -0.95, "S3": -0.97, "S4": -1.0}, "mean_basin_volumes_Å3": {"Fe": 9.9, "V": 9.5, "S": 21.6}}, "structure": {"cell": {"a": 12.536, "b": 3.454, "c": 5.974, "beta": 116.49}, "sites": [["Fe", "2a", 0, 0, 0], ["Fe", "2a", 0.2631, 0, 0.3152], ["V", "2a", 0.5137, 0, 0.5993], ["S", "2a", 0.1422, 0, 0.8535], ["S", "2a", 0.3743, 0, 0.7607], ["S", "2a", 0.6235, 0, 0.3295], ["S", "2a", 0.8946, 0, 0.2851]], "relaxed_in": "r²SCAN", "starting_structure": "a calculated one from the Alexandria database"}, "ground_state": {"method": "r²SCAN", "program": "our DFT code", "energy_above_hull_meV_per_atom": 47, "magnetic_order": "antiferromagnetic"}, "notes_on_the_results": {"notes": ["The remaining notes are on the crystal's structure and ground state.", "Against the structure on which the magnetic orders were first compared, the lowest one's relaxation strains the crystal by up to 1.9% and shifts atoms by up to 0.10 Å."]}, "run_times": {"this_property": ["Our DFT code, r²SCAN single point with Bader charges (14 atoms, 480 k-points, spin-polarised): 2.2 min on 16 vCPUs (Intel Xeon)."]}}